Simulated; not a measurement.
{"formula": "PdPt7Ge2Bi2", "space_group": "I4/mmm", "property": "electric field gradients and quadrupole couplings", "method": {"name": "r²SCAN", "program": "dft", "known_error": "These runs use's own PAW data, which differ from the ground state's."}, "notes": ["Spin–orbit coupling is left out, which can move the gradients at and beside Pt and Bi. In our tests it moved some heavy elements' by next to nothing, and Bi's in Bi₂Se₃ by over half."], "caution": "Some of these results are doubtful; see the notes after them.", "values": {"sites": {"Pd": {"Vzz_1e21_V_per_m2": null}, "Pt1": {"Vzz_1e21_V_per_m2": -6.53, "asymmetry": 0.0}, "Pt2": {"Vzz_1e21_V_per_m2": -24.8, "asymmetry": 0.0}, "Pt3": {"Vzz_1e21_V_per_m2": 4.46, "asymmetry": 0.27}, "Ge": {"Vzz_1e21_V_per_m2": -11.1, "asymmetry": 0.0, "isotope": "73Ge", "quadrupole_coupling_size_MHz": 52.8, "highest_NQR_line_MHz": 8.8}, "Bi": {"Vzz_1e21_V_per_m2": -6.17, "asymmetry": 0.0, "Vzz_axis": "along c (towards a neighbouring Pt)", "isotope": "209Bi", "quadrupole_coupling_size_MHz": 63.0, "highest_NQR_line_MHz": 10.5}}}, "structure": {"cell": {"a": 3.922, "c": 30.511}, "sites": [["Pd", "2a", 0, 0, 0], ["Pt", "2b", 0, 0, 0.5], ["Pt", "4e", 0, 0, 0.3039], ["Pt", "8g", 0, 0.5, 0.0669], ["Ge", "4e", 0, 0, 0.3833], ["Bi", "4e", 0, 0, 0.2108]], "relaxed_in": "r²SCAN", "starting_structure": "a calculated one from the Alexandria database"}, "ground_state": {"method": "r²SCAN", "program": "dft", "energy_above_hull_meV_per_atom": 77, "magnetic_order": "none"}, "notes_on_the_results": {"notes": ["The gradients are for atoms at rest. Vzz is the tensor's principal value of largest size. A coupling is the size of eQVzz/h, for the isotope's tabulated quadrupole moment Q (Stone, IAEA, INDC(NDS)-0833, 2021, and for Bi arXiv:2503.19488). A site's number counts its element's sites in the structure's order.", "In 10²¹ V/m², Vzz comes out as −0.99 (asymmetry 0.00) at Pd. That isn't given as a value, since it changes much with the k-points.", "By Löwdin's projections in the DFT code, Bi's p orbital along the axis of Vzz holds 1.03 electrons, and the two across it 1.00 each on average. These counts move charge from anions to cations, so they compare only between sites with like neighbours, and to about 0.03 electron. In our tests an imbalance of under 0.2 electron followed the gradient poorly.", "The gradient at Pt1, Pt2 and Pt3 is what is left of large parts that cancel.", "At Pt1, Pt2, Pt3 and Ge, a coarser mesh of k-points may change the gradient by up to a quarter, or by 0.04 × 10²¹ V/m² where it is small.", "We haven't compared a gradient at Pt1, Pt2 and Pt3 with measurement, so the known error doesn't cover it."]}, "run_times": {"this_property": ["r²SCAN single point with electric field gradients (12 atoms, 1,024 k-points): 3.3 min on 4 vCPUs (Intel Xeon).", "r²SCAN single point with electric field gradients on a coarser k-mesh as a check (12 atoms, 400 k-points): 62 s on 4 vCPUs (Intel Xeon).", "r²SCAN single point (12 atoms, 400 k-points): 61 s on 4 vCPUs (Intel Xeon).", "Together these used 22 vCPU-minutes."]}}